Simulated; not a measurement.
{"formula": "C13H8ClF2NO", "space_group": "P-1", "property": "effective masses", "method": {"name": "r²SCAN+rVV10 without spin–orbit coupling or phonons, as the bare bands' conductivity masses, averaged over each edge's carriers at 300 K", "program": "The DFT code and BoltzTraP2 26.3.1"}, "notes": ["A carrier's mass is the harmonic mean over directions.", "The distance to the next band is the least at one k-point, among the states within 0.1 eV of the edge.", "Values are capped at 50 mₑ. A heavier mass is only rough, and the interpolation's noise can make it far too light.", "Coordinates of k are in the reciprocal axes of the conventional cell.", "The remaining notes are on the crystal's structure and ground state.", "In a crystal of molecules, the gap in r²SCAN+rVV10 was typically 35 to 45% narrower than by G₀W₀ in our tests."], "structure": {"cell": {"a": 5.082, "b": 8.001, "c": 13.388, "alpha": 76.56, "beta": 86.57, "gamma": 86.18}, "sites": [["C", "2i", 0.0087, 0.2528, 0.0059], ["C", "2i", 0.0294, 0.6999, 0.7963], ["C", "2i", 0.0532, 0.7781, 0.2671], ["C", "2i", 0.0901, 0.7085, 0.4523], ["C", "2i", 0.1187, 0.1749, 0.5372], ["C", "2i", 0.1493, 0.765, 0.1614], ["C", "2i", 0.1598, 0.107, 0.7217], ["C", "2i", 0.1763, 0.686, 0.3555], ["C", "2i", 0.1886, 0.2079, 0.1736], ["C", "2i", 0.2084, 0.6542, 0.9615], ["C", "2i", 0.2068, 0.1841, 0.0739], ["C", "2i", 0.2283, 0.6301, 0.8619], ["C", "2i", 0.239, 0.0848, 0.6251], ["H", "2i", 0.1866, 0.6339, 0.5194], ["H", "2i", 0.1866, 0.1552, 0.4626], ["H", "2i", 0.2356, 0.2328, 0.8756], ["H", "2i", 0.2588, 0.0319, 0.7883], ["H", "2i", 0.3379, 0.1541, 0.2281], ["H", "2i", 0.3591, 0.5991, 0.0147], ["H", "2i", 0.3763, 0.1133, 0.048], ["H", "2i", 0.3939, 0.5564, 0.8357], ["O", "2i", 0.3863, 0.7603, 0.1358], ["N", "2i", 0.0448, 0.2359, 0.9035], ["Cl", "2i", 0.4323, 0.5339, 0.3492], ["F", "2i", 0.0511, 0.6798, 0.6985], ["F", "2i", 0.4409, 0.9695, 0.6169]], "relaxed_in": "r²SCAN+rVV10", "starting_structure": "a measured one from the Crystallography Open Database"}, "values": {"electron_mass_mₑ": 3.6, "electron_masses_by_direction_mₑ": {"along c": 1.4, "at 17° from the normal to the ac plane": 15, "at 18° from a": 31}, "electron_density_of_states_mass_mₑ": 8.8, "effective_density_of_conduction_states_at_300_K_per_cm3": 6.6e+20, "conduction_bottom_at": "near k = (−0.42, 0.19, 0.07)", "distance_to_the_next_conduction_band_eV": 0.08, "hole_mass_mₑ": 3.5, "hole_masses_by_direction_mₑ": {"at 2° from b": 1.9, "at 3° from the normal to the bc plane": 3.2, "normal to the ab plane": "over 50"}, "hole_density_of_states_mass_mₑ": 3.5, "effective_density_of_valence_states_at_300_K_per_cm3": 1.7e+20, "valence_top_at": "zone-boundary point k = (0, 0.5, 0)", "distance_to_the_next_valence_band_eV": 0.28}, "ground_state": {"method": "r²SCAN+rVV10", "program": "dft", "energy_above_hull_meV_per_atom": 300, "magnetic_order": "none"}, "notes_on_the_results": {"notes": ["The conduction band comes within 0.02 eV of its bottom at the zone-boundary point k = (0.5, 0, 0) too.", "Holes, whose edge lies at the zone-boundary point k = (0, 0.5, 0): 1.91 mₑ at 2° from b, 3.18 at 3° from the normal to the bc plane and 120 normal to the ab plane, with a harmonic mean of 3.55. Their density-of-states mass, with all bands and valleys, is 3.52 mₑ. At the edge's own wavevector, the next band lies 0.45 eV lower. Among the states within 0.1 eV of the edge, that vertical distance falls to about 0.28 eV.", "The remaining notes are on the crystal's structure and ground state.", "Its volume ends 9% smaller and its cell's b ends 8% shorter than in the measured structure from which it began. The calculation leaves out thermal and zero-point expansion."], "on_the_method": {"known_error": "We have no test on crystals of molecules or on bands as narrow as its electrons' and holes', whose masses depend strongly on the functional, and whose real carriers often hop as small polarons."}}, "run_times": {"this_property": ["r²SCAN+rVV10 single point with band energies, 6 runs (52 atoms, 24 k-points): from 10 s (bands at 1 k-point) to 69 s (bands at 305 k-points) on 16 vCPUs, summing to 4.0 min.", "BoltzTraP2, band interpolation and Boltzmann transport (52 atoms, 4 bands, 591 irreducible k-points): 5 s on 4 vCPUs (AMD EPYC).", "Together these used 65 vCPU-minutes."]}}